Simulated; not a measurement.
{"formula": "ZnSiO3", "space_group": "Ibam", "property": "elastic stiffness", "method": {"name": "r²SCAN, from the stresses under strains of about 1% with the atoms relaxed, at 0 K", "program": "dft", "known_error": "In our tests of r²SCAN on semiconductors and insulators without moments, the bulk modulus was typically 6% from the measured one (167 crystals), and the shear modulus 4%, mostly too high (57)."}, "notes": ["The constants are the independent ones, in Voigt's notation, with x along a and y in the plane of a and b.", "The remaining notes are on the crystal's structure and ground state.", "The gap in r²SCAN is typically 20 to 30% too narrow, by our tests."], "caution": "Some of these results are doubtful; see the notes after them.", "values": {"bulk_modulus_GPa": null, "shear_modulus_GPa": null, "young_modulus_GPa": null, "poisson_ratio": null, "elastically_stable": false, "elastic_constants_GPa": {"C11": 112, "C12": 26.3, "C13": 25.7, "C22": 31.3, "C23": 28.0, "C33": 240, "C44": 23.5, "C55": -11.5, "C66": 54.1}, "density_g_per_cm3": 3.8}, "measured": ["Measured on ZnSiO3 (amorphous): density 3.86 g/cm³ (glass).", "Measured on ZnSiO3 (ilmenite, R-3): density 5.253 g/cm³ (X-ray density, powder X-ray diffraction)."], "structure": {"cell": {"a": 9.385, "b": 9.628, "c": 5.469}, "sites": [["Zn", "8g", 0, 0.1887, 0.25], ["Si", "8j", 0.2085, 0.4179, 0], ["O", "8f", 0.3345, 0, 0.25], ["O", "8j", 0.1189, 0.2742, 0], ["O", "8j", 0.12, 0.8962, 0]], "relaxed_in": "r²SCAN", "starting_structure": "a calculated one from the Materials Project"}, "ground_state": {"method": "r²SCAN", "program": "dft", "energy_above_hull_meV_per_atom": 39, "magnetic_order": "none"}, "notes_on_the_results": {"notes": ["The crystal is mechanically unstable, and has no moduli: the strain ε₅ lowers its energy.", "The remaining notes are on the crystal's structure and ground state.", "Another structure of this formula, a measured one (COD 2106565) in space group C2/c, lies 11 meV per atom below the crystal."]}, "run_times": {"this_property": ["r²SCAN relaxation in a fixed cell for the elastic constants, 7 runs (20 atoms, 81 k-points): from 10 s (3 steps) to 17 s (5 steps) on 16 vCPUs (AMD EPYC), summing to 98 s."]}}